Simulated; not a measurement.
{"formula": "MgBeO2", "space_group": "Pna2_1", "property": "point defect", "of": {"defect": "Mg on Be's site"}, "method": {"name": "r²SCAN supercell at one k-point, searched from several starting structures in PBEsol, relaxed in VASP, given its energies by single points in our DFT code, corrected for its size, and set against HSE06's band edges", "program": "VASP 6.6.1 for the supercells' structures, with our DFT code for their energies, our DFT code for the band edges and the permittivity, and pydefect 0.10.1 for the correction", "known_error": "This sort of defect wasn't checked systematically, but donors' levels deeper than 0.1 eV were 0.4 eV from measured ones on average, and anion vacancies' 0.6 eV; formation energies were 0.5 eV off for Schottky and Frenkel pairs, nearly all in halides, and a like calculation of neutral oxygen vacancies was 0.8 eV off. All those tests but the oxygen vacancies' had VASP's energies for the supercells, and not our DFT code's. The cells weren't relaxed again in our DFT code, which would usually change the energies only slightly."}, "notes": ["Charges from +2 to −2 were calculated, in a supercell of 128 atoms whose images lie 11.1 Å apart. There, at one mean-value k-point, away from Γ, VASP relaxed 17 defect structures with PBEsol, and then, with r²SCAN, the best at each charge that the defect held. A relaxation stops, often at its first step in the second functional, once it is predicted to gain under 4 meV more in the first or 8 meV in the second, and that gain is counted. One that runs out of steps may have up to 50 meV left. The size correction (after Kumagai and Oba) uses a static permittivity of 6.5 to 7.8 by axis.", "An electron that might trap itself beside it wasn't sought. Only the nearest neighbours are listed, so longer bonds may be left out. HSE06 often makes so wide a gap too narrow, by a few tenths of an eV or, in the widest, by over 2 eV, so levels may lie further from one edge or both than is given, and one just inside the true gap may be missed. The edges' error also passes into the formation energies of charged states, and of those with a shallow or localised carrier.", "The remaining notes are on the crystal's structure and ground state.", "The gap in r²SCAN is typically 20 to 30% too narrow, by our tests."], "caution": "Some of these results are doubtful; see the notes after them.", "structure": {"cell": {"a": 5.135, "b": 6.017, "c": 4.679}, "sites": [["Mg", "4a", 0.099, 0.1213, 0], ["Be", "4a", 0.0703, 0.6247, 0.0152], ["O", "4a", 0.0468, 0.5982, 0.3634], ["O", "4a", 0.1083, 0.1504, 0.4261]], "relaxed_in": "r²SCAN", "starting_structure": "a calculated one from the Alexandria database"}, "values": {"host_band_gap_eV": 6.55, "stable_charges": [0], "transition_levels": [], "formation_energy_with_fermi_level_at_valence_band_top_eV": {"0": 0.81}, "formation_energy_with_fermi_level_in_mid_gap_eV": 0.81, "growth_for_these_energies": {"favours_the_defect": "most", "chemical_potentials_from_elements_at_0_K_eV": {"Mg": 0.0, "Be": -0.01}, "in_equilibrium_with": ["the phases into which the crystal would decompose, in its place", "solid BeO from the Materials Project", "solid MgO from the Materials Project"]}}, "ground_state": {"method": "r²SCAN", "program": "our DFT code", "energy_above_hull_meV_per_atom": 103, "magnetic_order": "none"}, "notes_on_the_results": {"notes": ["Aligned by the mean electrostatic potential, HSE06's valence-band top lies 0.84 eV below r²SCAN's, and its conduction-band bottom 0.15 eV above r²SCAN's, whose gap is 5.56 eV with the supercell's settings. Unless it is said below, a deep level stays put while those edges move, so its depth changes by that edge's shift.", "The formation energies and levels are from single points in our DFT code with r²SCAN, at the same k-point, on the structures that VASP relaxed: the perfect cell's and the defect's at charges of +2 and 0, and also as the trapped hole distorts it. The elements' energies are our DFT code's too, as the chemical potentials are. The structures, the spins, the orbitals that decide which states count and the relaxation that follows a capture are VASP's. So are r²SCAN's own gap and band edges above, and the energy by which the perfect crystal traps a carrier, which therefore compares only roughly with the energies here.", "At a charge of 0, it has 4 O at 1.87 to 1.90 Å, where Be had 4 O at 1.63 to 1.71 Å. At a charge of +1 the defect has the localised hole. It is shared by two O, which close from 2.61 to 2.34 Å and hold 58% and 28% of its orbital.", "These energies put the crystal 103 meV per atom above its competing phases of other formulas, so it is taken as level with them, which narrows the chemical potentials' range or fixes them.", "The following capture's numbers are only for information, and aren't settled, since the energy of one of its two charges isn't. At a charge of +1 the defect can capture an electron from the conduction-band bottom, which frees 5.71 eV. The atoms then move, by 1.8 amu^½ Å in mass-weighted distance, and give 1.50 eV to phonons, so the emission peaks at 4.21 eV. Of that relaxation, 0.38 eV is the correction for the cell's size, mostly for the ions' polarisation beyond it. The motion and its forces are only those within the cell. By the forces that set off that motion, the phonons' mean energy is 82 meV, and so the Huang–Rhys factor is 18. That makes the band 0.83 eV wide at half its height in the cold, and 0.86 eV at 300 K. The two states' parabolas cross 3.0 eV up, which is the classical barrier to capture without light. Any error in HSE06's gap passes into these energies.", "A hole traps itself beside it by 0.86 eV, and in the perfect crystal by 0.82 eV, both by VASP, so the defect hardly binds it, and the energy and levels at a charge of +1 aren't counted.", "These numbers aren't settled, and are only for information. With the Fermi level at the valence-band top, the formation energy came out at 1.06 eV at a charge of +2 and −0.03 eV at +1. A localised carrier's energy is from an orbital of the distorted cell without it, and moves with its band edge from r²SCAN to HSE06. Counted from the valence-band top, the runs put the level (+1/0) at 0.84 eV.", "O₂ is taken as no richer than at 1000 K and 1 bar, and all else is at 0 K. No growth is in equilibrium with so unstable a crystal. Its own atoms' chemical potentials are on average 0.10 eV higher than those that are used, and one element's may be many times that, which would shift the formation energies, but not the levels."]}, "run_times": {"this_property": ["Our DFT code, r²SCAN single point (16 atoms, 72 k-points): 13 s on 4 vCPUs (Intel Xeon).", "Our DFT code, HSE06 single point with band energies (16 atoms, 36 k-points, bands at 1 k-point): 20 s on 16 vCPUs (Intel Xeon).", "Our DFT code, r²SCAN single point with band energies (16 atoms, 180 k-points, bands at 4 k-points): 17 s on 4 vCPUs (Intel Xeon).", "Our DFT code, r²SCAN DFPT Γ-point phonons, permittivity and Born charges with their ground state (16 atoms, 72 k-points, further k-points of its own for the field's response): 23 s on 16 vCPUs (AMD EPYC).", "pydefect, finite-size charge corrections, 22 runs: 2 to 4 s each on 4 vCPUs, summing to 55 s.", "Our DFT code, r²SCAN single point, 4 runs (128 atoms, 1 k-point): from 31 s to 49 s on 4 vCPUs (Intel Xeon), summing to 2.6 min.", "Our DFT code, r²SCAN single point with band energies (16 atoms, 180 k-points, bands at 18 k-points): 21 s on 4 vCPUs (Intel Xeon).", "Its runs, timed or not, include those on the perfect crystal, and any on an element, but not those behind its hull of competing phases."]}}